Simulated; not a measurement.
{"case": "P in place of As at the interface of AlAs on GaAs(001)", "method": "The results below are calculated by density functional theory, and not measured. Each follows the name of its functional. The learned potential PET-MAD relaxed 72 starting structures. From its lowest, r²SCAN in our DFT code (PAW, 500 eV, Gaussian smearing of 0.1 eV) relaxed 6 to 0.02 eV/Å on a shifted 3×3 k-mesh, and gave the listed sites' values on 5×5. The cell keeps the clean superlattice's size. HSE06, also in our DFT code, ran on the whole cell at r²SCAN's structures. Its value is its difference from r²SCAN on 2×2, added to r²SCAN's. Taking that on 2×2 with another shift instead moves the energies and shifts that are given by up to 0.01 eV. Band edges are the bulk crystal's in the same functional, placed in the cell by the potential at its atoms. For the lower density, only each region's lowest site, and any undistorted rival of a distorted one, were relaxed again by r²SCAN in a wider cell, with spin where they had it and values on 3×3. The meshes leave a change of under about 0.03 eV between the densities unresolved. A site has spin only where a moment is given. Nothing has spin–orbit coupling.", "check_against_measurements": "Eight partition energies, of B, P and As between Si or Ge and SiGe and of Be and Zn at junctions on GaAs and InP, were compared with values worked out from measured concentrations, after scaling to the measured alloy where that differed. r²SCAN had the preferred side right in all eight and missed them by 0.05 eV (root mean square), and HSE06 by 0.07 eV, against 0.12 eV for guessing no preference. Arsenic was tested only against Ge, and the values on Si are means over two ordered alloys, of which that with 25% Ge gave P no preference. No measurement tested the segregation energies to the interface itself, the shifts, the offsets, any interstitial, any other dopant or host, or any other sort of junction.", "numerical_checks": "In 13 cases at such junctions, r²SCAN single points in VASP came within 0.02 eV of our DFT code's for one segregation energy each and any shift, and a finer k-mesh moved those by up to 0.02 eV. A longer search found no lower site for that energy. In eight more, with Li, Na, Cu, Br, Tl, Pb, Sc and Cd, r²SCAN in VASP came within 0.03 eV.", "limits": "This is one ordered interface at 0 K, with one dopant atom in each cell. It has no steps, dislocations, vacancies, clusters or second phases, which can dominate a real sample, and nothing tests whether so much of the dopant would dissolve.", "interface": "Calculated figures here are r²SCAN's, unless another method is named. The cell is a coherent (001) superlattice of 28 Å of GaAs and 28 Å of AlAs, in the zinc-blende structure, at r²SCAN's lattice constant of GaAs (a = 5.667 Å). The AlAs is compressed by 0.2% in the plane. The two crystals share a plane of As at each interface, which is counted with the crystal below it. The atoms and the period were relaxed in r²SCAN from the ideal lattice's sites. No intermixed or stepped interface was tried, and there are no dislocations.", "definitions": "The segregation energy is that of the cell with P on the lowest site found at the interface, less that with it on the lowest found in one side's interior, both in place of As. It is negative where the dopant prefers the interface, which reaches from about 3.6 Å under the boundary to 3.6 Å over it. The boundary is the height at which GaAs, below, meets AlAs. The energies in sites count from that lowest site at the interface. Every cell is neutral and has one dopant, so in an interior too the dopants form a sheet. Its carriers can pass to the other side, 1 to 2 nm away, so that reference isn't a bulk crystal's at a set Fermi level. The shift is the rise that the dopant gives to the bands of AlAs against those of GaAs, from the electrostatic potential at each side's deep atoms, followed along its slope to the boundary. Only one of the cell's two interfaces is doped. An offset is the edge of AlAs less that of GaAs. It wasn't tried in place of Ga or Al or as an interstitial, where it may lie lower.", "dopant_density_in_1e14_per_cm2": 1.56, "segregation_energy_eV": {"from the interior of GaAs": {"r2SCAN": -0.11, "HSE06": -0.11}, "from the interior of AlAs": {"r2SCAN": 0.0, "HSE06": 0.0}}, "band_offset_shift_eV": {"r2SCAN": 0.0, "HSE06": 0.0}, "lowest_site_at_the_interface": {"relaxed_in": "r2SCAN", "place": "the second atomic layer of AlAs", "sort": "in place of As", "height_over_the_boundary_A": 2.8, "neighbours": "4 Al at 2.40 Å", "replaces_atom": 85}, "partition_energy_eV": {"inside AlAs less inside GaAs": {"r2SCAN": -0.11, "HSE06": -0.11}}, "band_offsets_eV": {"r2SCAN": {"clean": {"valence": -0.5, "conduction": 0.34}, "doped": {"valence": -0.5, "conduction": 0.34}}, "HSE06": {"clean": {"valence": -0.5, "conduction": 0.22}, "doped": {"valence": -0.5, "conduction": 0.22}}}, "at_a_lower_density_in_r2SCAN": {"dopant_density_in_1e14_per_cm2": 0.78, "segregation_energy_eV": {"from the interior of GaAs": -0.11, "from the interior of AlAs": 0.0}, "band_offset_shift_eV": 0.0, "neighbours_at_the_interface": "4 Al at 2.39 to 2.40 Å"}, "sites": [{"relaxed_in": "r2SCAN", "place": "the interior of GaAs", "sort": "in place of As", "height_over_the_boundary_A": -14.2, "neighbours": "4 Ga at 2.39 Å", "replaces_atom": 37, "counts_as_the_interface": false, "energy_eV": {"r2SCAN": 0.11, "HSE06": 0.11}}, {"relaxed_in": "r2SCAN", "place": "the seventh atomic layer of GaAs", "sort": "in place of As", "height_over_the_boundary_A": -8.5, "neighbours": "4 Ga at 2.39 Å", "replaces_atom": 53, "counts_as_the_interface": false, "energy_eV": {"r2SCAN": 0.11}}, {"relaxed_in": "r2SCAN", "place": "the third atomic layer of GaAs", "sort": "in place of As", "height_over_the_boundary_A": -2.8, "neighbours": "4 Ga at 2.39 Å", "replaces_atom": 69, "counts_as_the_interface": true, "energy_eV": {"r2SCAN": 0.11}, "band_offset_shift_eV": {"r2SCAN": 0.0}}, {"relaxed_in": "r2SCAN", "place": "the first atomic layer of GaAs", "sort": "in place of As", "height_over_the_boundary_A": 0.0, "neighbours": "2 Al at 2.39 Å and 2 Ga at 2.40 Å", "replaces_atom": 77, "counts_as_the_interface": true, "energy_eV": {"r2SCAN": 0.05, "HSE06": 0.05}, "band_offset_shift_eV": {"r2SCAN": 0.0, "HSE06": 0.0}}, {"relaxed_in": "r2SCAN", "place": "the second atomic layer of AlAs", "sort": "in place of As", "height_over_the_boundary_A": 2.8, "neighbours": "4 Al at 2.40 Å", "replaces_atom": 85, "counts_as_the_interface": true, "energy_eV": {"r2SCAN": 0.0, "HSE06": 0.0}, "band_offset_shift_eV": {"r2SCAN": 0.0, "HSE06": 0.0}}, {"relaxed_in": "r2SCAN", "place": "the interior of AlAs", "sort": "in place of As", "height_over_the_boundary_A": 14.2, "neighbours": "4 Al at 2.40 Å", "replaces_atom": 117, "counts_as_the_interface": false, "energy_eV": {"r2SCAN": 0.0, "HSE06": 0.0}}], "change_in_an_electrons_potential_energy": {"about": "In r²SCAN, with the dopant on that lowest site: the median over the other atoms in slices of 4 Å, against the deep atoms of GaAs.", "height_over_the_boundary_A": [-25, -22, -18, -14, -10, -6, -2, 1, 6, 10, 14, 18, 22, 26, 28], "eV": [0.0, 0.0, 0.0, 0.0, 0.0, 0.0, 0.0, 0.0, 0.0, 0.0, 0.0, 0.0, 0.0, 0.0, 0.0]}, "structures": {"about": "Cartesian positions in Å, both relaxed in r²SCAN. The doped one has the lowest site at the interface, and began from PET-MAD's relaxed structure. Atoms count from 1.", "cell": [[8.0147, 0.0, 0.0], [0.0, 8.0147, 0.0], [0.0, 0.0, 56.7718]], "boundary_z": 27.62, "clean": ["Ga -0.001 -0.002 0.704", "Ga -0.001 4.006 0.704", "Ga 4.006 -0.002 0.704", "Ga 4.007 4.006 0.704", "As 2.003 -0.002 2.121", "As 2.003 4.005 2.121", "As 6.010 -0.002 2.120", "As 6.010 4.005 2.121", "Ga 2.002 2.001 3.537", "Ga 2.002 6.009 3.536", "Ga 6.009 2.002 3.537", "Ga 6.010 6.009 3.536", "As -0.002 2.002 4.952", "As -0.002 6.009 4.953", "As 4.005 2.003 4.953", "As 4.006 6.010 4.952", "Ga -0.002 -0.002 6.369", "Ga -0.003 4.005 6.369", "Ga 4.004 -0.001 6.369", "Ga 4.004 4.007 6.369", "As 2.001 0.000 7.786", "As 2.001 4.007 7.786", "As 6.008 0.000 7.785", "As 6.008 4.008 7.785", "Ga 1.999 2.004 9.203", "Ga 2.000 6.011 9.202", "Ga 6.006 2.004 9.202", "Ga 6.007 6.011 9.202", "As -0.005 2.006 10.618", "As -0.004 6.013 10.618", "As 4.003 2.006 10.619", "As 4.004 6.014 10.618", "Ga -0.006 0.002 12.034", "Ga -0.006 4.010 12.035", "Ga 4.001 0.003 12.035", "Ga 4.001 4.011 12.035", "As 1.997 0.006 13.452", "As 1.998 4.013 13.452", "As 6.005 0.006 13.451", "As 6.005 4.013 13.451", "Ga 1.996 2.009 14.869", "Ga 1.997 6.017 14.868", "Ga 6.003 2.010 14.867", "Ga 6.005 6.017 14.868", "As -0.009 2.012 16.284", "As -0.007 6.018 16.284", "As 4.000 2.010 16.284", "As 4.001 6.019 16.284", "Ga -0.007 0.007 17.700", "Ga -0.007 4.015 17.701", "Ga 4.000 0.007 17.702", "Ga 4.000 4.014 17.700", "As 1.996 0.008 19.118", "As 1.997 4.015 19.118", "As 6.005 0.008 19.117", "As 6.003 4.016 19.117", "Ga 1.999 2.011 20.534", "Ga 1.999 6.019 20.534", "Ga 6.005 2.012 20.533", "Ga 6.006 6.020 20.534", "As -0.005 2.010 21.950", "As -0.005 6.018 21.950", "As 4.003 2.010 21.950", "As 4.003 6.017 21.951", "Ga -0.002 0.006 23.367", "Ga -0.002 4.014 23.366", "Ga 4.005 0.006 23.367", "Ga 4.005 4.013 23.367", "As 2.002 0.004 24.782", "As 2.001 4.011 24.782", "As 6.009 0.003 24.782", "As 6.009 4.012 24.782", "Ga 2.006 2.007 26.199", "Ga 2.006 6.014 26.198", "Ga 6.014 2.007 26.198", "Ga 6.013 6.014 26.199", "As 0.002 2.005 27.621", "As 0.003 6.012 27.620", "As 4.010 2.005 27.621", "As 4.009 6.013 27.621", "Al 0.005 0.001 29.037", "Al 0.005 4.009 29.037", "Al 4.012 0.001 29.038", "Al 4.012 4.008 29.037", "As 2.008 -0.002 30.459", "As 2.008 4.005 30.459", "As 6.016 -0.002 30.459", "As 6.016 4.006 30.459", "Al 2.010 2.001 31.881", "Al 2.010 6.008 31.881", "Al 6.017 2.002 31.881", "Al 6.017 6.009 31.881", "As 0.006 2.000 33.304", "As 0.006 6.007 33.303", "As 4.014 1.999 33.304", "As 4.014 6.007 33.304", "Al 0.007 -0.004 34.725", "Al 0.006 4.004 34.726", "Al 4.014 -0.004 34.726", "Al 4.013 4.003 34.726", "As 2.010 -0.005 36.148", "As 2.010 4.002 36.148", "As 6.018 -0.005 36.148", "As 6.017 4.002 36.148", "Al 2.009 1.999 37.570", "Al 2.009 6.006 37.570", "Al 6.017 1.998 37.570", "Al 6.016 6.006 37.570", "As 0.005 1.999 38.992", "As 0.005 6.006 38.992", "As 4.013 1.999 38.992", "As 4.012 6.006 38.992", "Al 0.003 -0.005 40.415", "Al 0.003 4.003 40.414", "Al 4.011 -0.005 40.414", "Al 4.011 4.002 40.414", "As 2.007 -0.004 41.837", "As 2.007 4.003 41.836", "As 6.014 -0.004 41.837", "As 6.014 4.003 41.836", "Al 2.005 1.999 43.259", "Al 2.005 6.006 43.259", "Al 6.012 2.000 43.259", "Al 6.012 6.007 43.259", "As 0.001 2.001 44.681", "As 0.001 6.008 44.681", "As 4.009 2.000 44.681", "As 4.009 6.008 44.681", "Al -0.001 -0.003 46.103", "Al -0.001 4.005 46.103", "Al 4.007 -0.003 46.103", "Al 4.007 4.004 46.103", "As 2.002 -0.001 47.525", "As 2.003 4.005 47.525", "As 6.011 -0.002 47.526", "As 6.010 4.006 47.525", "Al 2.002 2.002 48.948", "Al 2.002 6.009 48.947", "Al 6.009 2.002 48.948", "Al 6.010 6.010 48.948", "As -0.002 2.003 50.370", "As -0.001 6.010 50.370", "As 4.006 2.003 50.370", "As 4.006 6.010 50.370", "Al -0.001 -0.001 51.793", "Al -0.001 4.007 51.792", "Al 4.006 -0.001 51.792", "Al 4.006 4.007 51.792", "As 2.002 -0.001 53.215", "As 2.002 4.007 53.215", "As 6.009 -0.001 53.215", "As 6.010 4.006 53.215", "Al 2.002 2.003 54.637", "Al 2.002 6.010 54.637", "Al 6.010 2.003 54.637", "Al 6.010 6.010 54.637", "As -0.002 2.002 56.054", "As -0.001 6.009 56.054", "As 4.006 2.002 56.054", "As 4.006 6.010 56.054"], "doped": ["Ga -0.006 0.004 0.695", "Ga -0.006 4.011 0.695", "Ga 4.001 0.004 0.695", "Ga 4.001 4.011 0.695", "As 1.997 0.004 2.113", "As 1.997 4.011 2.113", "As 6.005 0.004 2.113", "As 6.005 4.011 2.113", "Ga 1.998 2.008 3.531", "Ga 1.998 6.015 3.531", "Ga 6.005 2.008 3.531", "Ga 6.005 6.015 3.531", "As -0.006 2.007 4.949", "As -0.006 6.015 4.949", "As 4.001 2.007 4.949", "As 4.001 6.015 4.949", "Ga -0.006 0.004 6.367", "Ga -0.006 4.011 6.367", "Ga 4.001 0.004 6.367", "Ga 4.001 4.011 6.367", "As 1.998 0.004 7.785", "As 1.998 4.011 7.785", "As 6.005 0.004 7.785", "As 6.005 4.011 7.785", "Ga 1.998 2.007 9.204", "Ga 1.998 6.015 9.204", "Ga 6.005 2.007 9.203", "Ga 6.005 6.015 9.203", "As -0.006 2.007 10.622", "As -0.006 6.014 10.622", "As 4.002 2.007 10.622", "As 4.002 6.014 10.622", "Ga -0.006 0.004 12.040", "Ga -0.006 4.011 12.040", "Ga 4.002 0.004 12.040", "Ga 4.002 4.011 12.040", "As 1.998 0.003 13.458", "As 1.998 4.011 13.458", "As 6.005 0.003 13.458", "As 6.005 4.011 13.459", "Ga 1.998 2.007 14.876", "Ga 1.998 6.015 14.876", "Ga 6.005 2.007 14.877", "Ga 6.005 6.015 14.877", "As -0.005 2.006 16.295", "As -0.005 6.015 16.295", "As 4.001 2.006 16.295", "As 4.001 6.015 16.295", "Ga -0.004 0.003 17.714", "Ga -0.005 4.011 17.712", "Ga 4.001 0.003 17.714", "Ga 4.002 4.011 17.712", "As 1.998 0.003 19.135", "As 1.998 4.011 19.131", "As 6.006 0.003 19.131", "As 6.006 4.011 19.129", "Ga 1.998 2.009 20.552", "Ga 1.998 6.012 20.552", "Ga 6.006 2.007 20.548", "Ga 6.006 6.014 20.548", "As -0.008 2.009 21.968", "As -0.008 6.012 21.968", "As 4.004 2.009 21.968", "As 4.004 6.012 21.968", "Ga -0.006 0.004 23.382", "Ga -0.011 4.011 23.390", "Ga 4.002 0.004 23.382", "Ga 4.008 4.011 23.390", "As 1.998 0.003 24.796", "As 1.998 4.011 24.798", "As 6.005 0.003 24.799", "As 6.005 4.011 24.820", "Ga 1.998 2.007 26.212", "Ga 1.998 6.014 26.213", "Ga 6.005 1.995 26.230", "Ga 6.005 6.026 26.230", "As 0.003 1.998 27.644", "As 0.003 6.024 27.644", "As 3.993 1.998 27.644", "As 3.993 6.024 27.644", "Al 0.038 0.004 29.080", "Al -0.003 4.011 29.043", "Al 3.958 0.004 29.080", "Al 3.998 4.011 29.043", "P 1.998 0.003 30.461", "As 1.998 4.011 30.463", "As 6.005 0.004 30.456", "As 6.005 4.011 30.460", "Al 1.998 1.965 31.841", "Al 1.998 6.057 31.841", "Al 6.005 2.004 31.877", "Al 6.005 6.018 31.877", "As 0.004 1.999 33.281", "As 0.004 6.023 33.281", "As 3.992 1.999 33.281", "As 3.992 6.023 33.281", "Al -0.006 0.004 34.712", "Al 0.005 4.011 34.696", "Al 4.001 0.004 34.712", "Al 3.990 4.011 34.696", "As 1.998 0.004 36.135", "As 1.998 4.011 36.131", "As 6.005 0.004 36.132", "As 6.005 4.011 36.111", "Al 1.998 2.008 37.554", "Al 1.998 6.015 37.554", "Al 6.005 2.013 37.546", "Al 6.005 6.010 37.546", "As -0.008 2.010 38.973", "As -0.008 6.013 38.973", "As 4.003 2.010 38.973", "As 4.003 6.013 38.973", "Al -0.008 0.004 40.394", "Al -0.007 4.011 40.398", "Al 4.003 0.004 40.394", "Al 4.002 4.011 40.398", "As 1.998 0.004 41.816", "As 1.997 4.012 41.819", "As 6.005 0.004 41.819", "As 6.005 4.011 41.821", "Al 1.997 2.007 43.241", "Al 1.997 6.016 43.241", "Al 6.005 2.008 43.243", "Al 6.005 6.016 43.243", "As -0.006 2.007 44.665", "As -0.006 6.016 44.665", "As 4.001 2.007 44.665", "As 4.001 6.016 44.665", "Al -0.006 0.004 46.088", "Al -0.006 4.012 46.087", "Al 4.001 0.004 46.088", "Al 4.001 4.012 46.087", "As 1.997 0.004 47.511", "As 1.997 4.012 47.511", "As 6.005 0.004 47.511", "As 6.005 4.012 47.510", "Al 1.997 2.008 48.934", "Al 1.997 6.015 48.934", "Al 6.005 2.008 48.933", "Al 6.005 6.015 48.933", "As -0.006 2.008 50.357", "As -0.006 6.015 50.357", "As 4.001 2.008 50.357", "As 4.001 6.015 50.357", "Al -0.006 0.004 51.780", "Al -0.006 4.012 51.780", "Al 4.001 0.004 51.780", "Al 4.001 4.012 51.780", "As 1.997 0.004 53.203", "As 1.997 4.012 53.203", "As 6.005 0.004 53.203", "As 6.005 4.012 53.203", "Al 1.997 2.008 54.626", "Al 1.997 6.015 54.626", "Al 6.005 2.008 54.626", "Al 6.005 6.015 54.626", "As -0.006 2.008 56.044", "As -0.006 6.015 56.044", "As 4.001 2.008 56.044", "As 4.001 6.015 56.044"]}, "run_times": ["r²SCAN relaxation in our DFT code, 7 runs (160 atoms): 205 to 373 s each on 16 vCPUs (AMD EPYC, Intel Xeon).", "search of the dopant's sites with the learned potential PET-MAD (160 atoms): 200 s on 16 vCPUs (AMD EPYC).", "r²SCAN single point in our DFT code (160 atoms): 236 s on 60 vCPUs (Intel Xeon).", "r²SCAN single point in our DFT code, 16 runs (160 atoms): 87 to 760 s each on 16 vCPUs (AMD EPYC, Intel Xeon).", "HSE06 single point in our DFT code (160 atoms): 223 s on 60 vCPUs (Intel Xeon).", "HSE06 single point in our DFT code, 9 runs (160 atoms): 149 to 207 s each on 32 vCPUs (AMD EPYC).", "r²SCAN relaxation in our DFT code, 4 runs (320 atoms): 137 to 282 s each on 32 vCPUs (AMD EPYC).", "r²SCAN single point in our DFT code, 4 runs (320 atoms): 230 to 382 s each on 32 vCPUs (AMD EPYC).", "r²SCAN band edges of a bulk crystal in our DFT code, 4 runs (2 atoms): 2 to 7 s each on 16 vCPUs (AMD EPYC).", "HSE06 band edges of a bulk crystal in our DFT code, 2 runs (2 atoms): 8 to 9 s each on 16 vCPUs (AMD EPYC)."]}